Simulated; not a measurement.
{"formula": "ThNF", "space_group": "R-3m", "property": "point defect", "of": {"defect": "C on N's site"}, "method": {"name": "r²SCAN supercell at one k-point, searched from several starting structures in PBEsol, relaxed in VASP, given its energies by single points in our DFT code, corrected for its size, and set against HSE06's band edges", "program": "VASP 6.6.1 for the supercells' structures, with our DFT code for their energies, our DFT code for the band edges and the permittivity, and pydefect 0.10.1 for the correction", "known_error": "Twenty-four acceptors' levels were 0.26 eV from measured ones on average, and mostly too deep; formation energies were 0.5 eV off for Schottky and Frenkel pairs, nearly all in halides, and a like calculation of neutral oxygen vacancies was 0.8 eV off. All those tests but the oxygen vacancies' had VASP's energies for the supercells, and not our DFT code's. The cells weren't relaxed again in our DFT code, which would usually change the energies only slightly. A capture's relaxation and emission peak are more sensitive to that."}, "notes": ["Charges from +1 to −1 were calculated, in a supercell of 66 atoms whose images lie 10.6 Å apart. There, at one mean-value k-point, away from Γ, VASP relaxed nine defect structures with PBEsol, and then, with r²SCAN, the best at each charge that the defect held. A relaxation stops, often at its first step in the second functional, once it is predicted to gain under 4 meV more in the first or 8 meV in the second, and that gain is counted. One that runs out of steps may have up to 50 meV left. The size correction (after Kumagai and Oba) uses a static permittivity of 16 to 20 by axis.", "Each charge's spin was chosen at a k-point that splits degenerate levels, and in PBEsol unless another came close there, so a higher one may be the true one. Only the nearest neighbours are listed, so longer bonds may be left out. HSE06 often makes so wide a gap too narrow, by a few tenths of an eV or, in the widest, by over 2 eV, so levels may lie further from one edge or both than is given, and one just inside the true gap may be missed. The edges' error also passes into the formation energies of charged states, and of those with a shallow or localised carrier.", "The remaining notes are on the crystal's structure and ground state.", "The gap in r²SCAN is typically 20 to 30% too narrow, by our tests."], "caution": "Some of these results are doubtful; see the notes after them.", "structure": {"cell": {"a": 4.008, "c": 20.323}, "sites": [["Th", "6c", 0, 0, 0.2387], ["N", "6c", 0, 0, 0.1223], ["F", "6c", 0, 0, 0.3681]], "relaxed_in": "r²SCAN", "starting_structure": "a calculated one from the Materials Project"}, "values": {"host_band_gap_eV": 3.29, "stable_charges": null, "transition_levels": [{"charges": "+1/0", "above_valence_band_eV": null, "below_conduction_band_eV": null}, {"charges": "0/-1", "above_valence_band_eV": 0.86, "below_conduction_band_eV": 2.43}], "formation_energy_with_fermi_level_at_valence_band_top_eV": {"+1": null, "0": 1.61, "-1": 2.47}, "formation_energy_with_fermi_level_in_mid_gap_eV": 0.83, "growth_for_these_energies": {"favours_the_defect": "most", "chemical_potentials_from_elements_at_0_K_eV": {"C": 0.0, "N": -2.96}, "in_equilibrium_with": ["solid ThCF (structure by analogy)"]}, "unpaired_electrons": {"+1": null, "0": 1, "-1": 0}, "capture_of_a_carrier": {"charge_before": 0, "captures": "electron", "zero_phonon_line_eV": 2.43, "relaxation_energy_eV": 0.56, "mean_phonon_energy_meV": 53, "huang_rhys_factor": null, "classical_barrier_to_nonradiative_capture_eV": null, "emission_peak_if_radiative_eV": 1.87, "emission_width_at_300_K_eV": 0.46}}, "ground_state": {"method": "r²SCAN", "program": "our DFT code", "energy_above_hull_meV_per_atom": 0, "magnetic_order": "none"}, "notes_on_the_results": {"notes": ["Aligned by the mean electrostatic potential, HSE06's valence-band top lies 0.43 eV below r²SCAN's, and its conduction-band bottom 0.27 eV above r²SCAN's, whose gap is 2.59 eV with the supercell's settings. These values leave out spin–orbit coupling, which narrows the ground state's gap by 0.02 eV. Unless it is said below, a deep level stays put while those edges move, so its depth changes by that edge's shift.", "The formation energies and levels are from single points in our DFT code with r²SCAN, at the same k-point, on the structures that VASP relaxed: the perfect cell's and the defect's at charges of +1, 0 and −1, and also as the trapped hole distorts it. The elements' energies are our DFT code's too, as the chemical potentials are. The structures, the spins, the orbitals that decide which states count and the relaxation that follows a capture are VASP's. So are r²SCAN's own gap and band edges above.", "At a charge of −1, it has 4 Th at 2.37 Å, where N had 4 Th at 2.38 Å. At a charge of 0, with one unpaired electron and 41% of the atoms' spin on one C, it has 4 Th at 2.36 to 2.45 Å, where N had 4 Th at 2.38 Å. At a charge of +1, with two unpaired electrons and 40% of the atoms' spin on one C, it has 4 Th at 2.45 to 2.49 Å, 3 N at 2.89 to 2.93 Å and 3 F at 2.94 Å, where N had 4 Th at 2.38 Å, 3 F at 2.92 Å and 3 N at 2.93 Å.", "At a charge of 0 the defect can capture an electron from the conduction-band bottom, which frees 2.43 eV. The atoms then move, by 1.7 amu^½ Å in mass-weighted distance, and give 0.56 eV to phonons, so the emission peaks at 1.87 eV. Of that relaxation, 0.27 eV is the correction for the cell's size, mostly for the ions' polarisation beyond it. The motion and its forces are only those within the cell. By the forces that set off that motion, the phonons' mean energy is 53 meV. That makes the band 0.41 eV wide at half its height in the cold, and 0.46 eV at 300 K. The classical barrier to capture and the Huang–Rhys factor are too sensitive to the small forces that were left on the initial structure to be given. Any error in HSE06's gap passes into these energies. Stiff modes rule the phonons' mean energy, so a Huang–Rhys factor made from it would be a lower bound. In our tests in GaN, this method's emission peaks were 0.15 to 0.9 eV too low.", "Much of the conduction-band bottom lies on Th, whose 5f levels r²SCAN misplaces, so the defect's levels are less sure than usual.", "This method gives each carrier all of its band edge's move from r²SCAN to HSE06, or none of it, though a carrier may really take a part. Carriers that several atoms near the defect share are given none, which may leave the calculated state too low at a charge of +1 and 0. So the energy at a charge of +1 turns on that, and isn't settled. That leaves the list of stable charges and the level (+1/0) unsettled.", "These numbers aren't settled, and are only for information. Counted from the valence-band top, the runs put the level (+1/0) at 0.52 eV.", "F₂ and N₂ are taken as no richer than at 1000 K and 1 bar, and all else is at 0 K. With the Fermi level less than 0.82 eV below the conduction-band bottom its energy is below zero, so it would form until it had pushed the Fermi level back.", "With two or more holes, this defect may have a lower structure than the search found, since the atoms around it can then bond or move in more ways than were tried. So the values that this is likeliest to change aren't given, and the others are for the structures that were found."]}, "run_times": {"this_property": ["Our DFT code, r²SCAN single point (6 atoms, 108 k-points): 3 s on 4 vCPUs (AMD EPYC).", "Our DFT code, HSE06 single point with band energies (6 atoms, 108 k-points, bands at 1 k-point): 15 s on 16 vCPUs (Intel Xeon).", "Our DFT code, r²SCAN single point with band energies (6 atoms, 196 k-points, bands at 4 k-points): 8 s on 4 vCPUs (Intel Xeon).", "Our DFT code, r²SCAN DFPT Γ-point phonons, permittivity and Born charges with their ground state (6 atoms, 196 k-points, further k-points of its own for the field's response): 20 s on 16 vCPUs (Intel Xeon).", "pydefect, finite-size charge corrections, 17 runs: 2 to 5 s each on 4 vCPUs, summing to 46 s.", "Our DFT code, r²SCAN single point, 5 runs (66 atoms, 1 k-point): from 26 s to 3.6 min (spin-polarised) on 4 vCPUs (Intel Xeon), summing to 9.8 min.", "Our DFT code, r²SCAN single point with band energies (6 atoms, 196 k-points, bands at 21 k-points): 9 s on 4 vCPUs (Intel Xeon).", "Its runs, timed or not, include those on the perfect crystal, and any on an element, but not those behind its hull of competing phases."]}}